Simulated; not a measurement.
{"material": "amorphous SiO₂/largely crystalline HfO₂ with an oxide layer of 75% Sn and 25% W", "family": "dipole layers between amorphous silica and largely crystalline hafnia", "design": {"dopant": "Sn", "codopant": "W", "share": 25}, "added_cations_1e14_per_cm2": {"Sn": 5.44, "W": 1.81}, "method": "Learned potentials made this structure. NEP89 quenched the two films, and PET-MAD relaxed them, and then, with every mass set to 25 u, melted the middle of the stack at 5000 K, held it at 3200 K for 4.5 ps, cooled it to 1400 K in 9 ps and then to 100 K, and relaxed it. r²SCAN at 500 eV (PAW, Γ point, dipole correction) then relaxed it for up to 12 steps, towards 0.12 eV/Å. Atoms tagged 0 stayed where the potentials put them, and those tagged 2 moved as one body. The undoped stacks' and crystalline oxides' values were calculated beforehand in the DFT code, with the same PAW files. A threshold shift is the vacuum step of a blank, which is the same stack with a layer of HfO₂, less this stack's.", "check_against_measurements": "This method missed its check: for six elements, differences between mean shifts were 0.32 V off, where 0.25 was allowed and predicting no change gives 0.44. That supports a large change's direction, and not its size. The other quantities are unchecked. No measured shift was compared for Sn. No measured shift was compared for W.", "limits": "There is no silicon channel, gate metal or fixed charge, and the layer was put at the interface by hand. The potentials have no explicit long-range electrostatics. PET-MAD's energies favour large dipoles more than r²SCAN's do, so it probably exaggerates differences between layers. The slab's free faces can set its gap. The melt's height is fixed by an assumed volume for each oxide, which the added thickness mostly repeats.", "note": "This is one small glass. Its step scatters from glass to glass by 0.6 to 1.2 V, depending on the layer, so only the mean of many is a prediction. A state's shares are as the DFT code divides it among the atoms, and another division would give other shares.", "zero_of_the_shifts": "The blank only adds HfO₂ to HfO₂, which should shift nothing, yet its vacuum step lies 0.26 ± 0.05 V from that of the stack with no layer, for an unknown cause. So the zero of these shifts is unsure by about that much, and those from the blank were mostly more negative than the measured ones. This layer's mean shift is negative from the blank and positive from the stack with no layer, so the calculation doesn't show which way it moves a threshold.", "threshold_shift_of_all_cells_V": {"mean": -0.111, "standard_error": 0.076, "cells": 116, "mean_from_the_stack_with_no_layer": 0.153}, "r2SCAN": {"vacuum_step_hafnia_less_silica_eV": -0.662, "slab_gap_eV": 1.051, "highest_filled_state_shares": {"Si": 0.0, "O": 0.95, "Hf": 0.05, "Sn": 0.0, "W": 0.0}, "lowest_empty_state_shares": {"Si": 0.0, "O": 0.51, "Hf": 0.04, "Sn": 0.44, "W": 0.0}, "threshold_shift_V": -1.17, "largest_force_left_eV_per_angstrom": 0.5, "dopants": {"Sn": {"effective_coordination_number": 4.86, "oxygen_bond_angstrom": 2.02, "share_of_its_oxygens_on_Si": 0.33, "share_of_its_oxygens_on_Hf": 0.52}, "W": {"effective_coordination_number": 4.45, "oxygen_bond_angstrom": 1.829, "share_of_its_oxygens_on_Si": 0.1, "share_of_its_oxygens_on_Hf": 0.7}}, "Si_O_Si_bridges": 43, "oxygens_on_one_Si": 10, "O_O_bonds": 0}, "structure_from_the_learned_potentials": {"cell_angstrom": [10.5, 10.5, 30.0], "elements": "Si O O O O Si O Si O O O O O O O O Si O O O O Si Si O Si Si Si Si O O O O O O O O O Si O O O Si Si O O O Si O Si Si Si Si O O Si O O O O O O O Si Si O O Si Si O Si O O Hf O O O Hf O O Hf O Hf Hf Hf O O O Hf Hf Hf O O O O O O O O O O O Hf O Hf Hf O O O Hf Hf O Hf O Hf O O O O O Hf Hf O O O O O Hf O O O O Hf Hf O Hf O O O O O O O Hf Hf O O O O O Sn O O Sn O O O O O O Sn W O W Sn Sn O Sn O O O", "tags": "11111001100110100000000001110111011111111100100110011011011010110000000121211111112121121212121212212222112111111121222221222111221221112222122211111111111111111111111111", "positions_angstrom": [[1.533, 9.773, 11.646], [8.03, 4.265, 13.829], [6.6, 9.729, 14.784], [4.669, 8.737, 12.1], [4.203, 0.239, 10.44], [8.188, 0.898, 6.906], [1.486, 5.811, 5.257], [4.288, 10.295, 12.009], [9.805, 6.236, 13.411], [5.612, 6.841, 7.253], [10.018, 4.666, 8.516], [8.294, 3.531, 10.227], [5.292, 10.247, 19.252], [2.063, 1.444, 7.877], [8.834, 9.345, 10.432], [3.98, 1.221, 5.928], [5.26, 0.381, 6.499], [0.76, 6.857, 7.572], [5.217, 0.581, 8.099], [10.128, 4.132, 6.01], [8.543, 2.496, 7.232], [6.962, 6.324, 8.052], [1.515, 7.2, 6.166], [6.756, 0.891, 6.094], [4.861, 9.972, 9.208], [0.758, 5.692, 13.876], [9.65, 2.601, 10.402], [6.81, 0.386, 13.661], [9.312, 0.175, 5.931], [1.504, 5.577, 9.891], [7.848, 5.713, 11.714], [1.516, 5.219, 12.522], [3.102, 7.544, 6.38], [0.068, 9.974, 12.318], [5.378, 0.658, 12.868], [2.726, 0.052, 12.466], [6.268, 9.386, 9.791], [7.464, 3.268, 14.986], [1.447, 10.416, 10.138], [10.312, 1.767, 9.147], [6.619, 5.488, 9.397], [4.392, 4.339, 12.051], [1.259, 4.335, 5.97], [4.125, 8.691, 8.514], [1.909, 8.203, 11.675], [7.865, 5.227, 7.186], [2.407, 1.551, 6.246], [7.915, 10.185, 12.726], [8.243, 5.78, 13.296], [0.943, 5.465, 8.393], [9.067, 4.085, 7.265], [7.757, 9.171, 9.228], [7.315, 1.793, 14.271], [0.387, 9.993, 7.796], [9.121, 10.346, 11.693], [0.713, 2.597, 17.153], [1.448, 0.438, 5.55], [9.143, 1.432, 11.381], [3.146, 3.903, 11.07], [7.754, 7.709, 8.485], [0.408, 3.425, 11.015], [8.077, 10.421, 8.251], [7.17, 4.657, 10.688], [1.624, 4.488, 11.104], [0.643, 8.482, 5.613], [5.111, 9.277, 6.174], [0.287, 9.986, 6.173], [4.492, 8.036, 7.058], [2.027, 2.975, 5.513], [0.948, 0.635, 8.797], [1.867, 4.512, 7.473], [2.385, 1.826, 14.714], [8.37, 9.653, 23.205], [6.926, 5.878, 17.226], [4.49, 9.646, 24.691], [8.468, 4.234, 19.046], [9.716, 0.793, 20.477], [6.094, 1.978, 20.67], [3.227, 9.838, 21.085], [1.996, 6.179, 19.395], [7.367, 6.812, 14.174], [5.048, 8.387, 18.842], [0.536, 0.891, 24.302], [1.94, 9.668, 19.484], [7.255, 0.904, 22.922], [8.556, 6.118, 21.078], [1.056, 8.972, 16.478], [5.787, 0.899, 24.315], [7.559, 7.402, 16.047], [3.128, 6.137, 23.211], [0.588, 9.74, 20.93], [1.681, 9.639, 24.729], [4.155, 6.35, 16.23], [4.49, 6.14, 24.692], [3.256, 5.95, 21.073], [1.682, 6.136, 24.729], [3.509, 3.591, 16.413], [6.935, 6.152, 24.743], [1.685, 2.638, 24.728], [0.512, 2.595, 20.379], [4.54, 4.396, 22.727], [0.538, 7.89, 24.306], [4.536, 0.894, 22.73], [0.537, 4.389, 24.305], [1.752, 2.731, 18.832], [2.997, 4.325, 18.998], [4.493, 2.648, 24.684], [2.852, 1.041, 19.063], [5.11, 4.889, 17.06], [9.739, 7.922, 20.622], [0.274, 0.315, 18.675], [4.358, 0.897, 20.554], [1.537, 6.456, 17.282], [9.886, 4.413, 20.543], [9.783, 0.903, 22.718], [3.456, 2.724, 21.037], [9.787, 7.898, 22.722], [4.54, 7.889, 22.733], [9.74, 9.653, 24.676], [5.787, 4.399, 24.317], [8.373, 6.152, 23.211], [0.57, 6.113, 20.808], [7.258, 7.901, 22.925], [6.936, 2.65, 24.737], [6.933, 9.65, 24.734], [8.594, 9.636, 21.015], [4.445, 4.475, 20.557], [6.472, 4.467, 20.484], [2.009, 0.889, 22.914], [9.741, 6.147, 24.684], [8.606, 2.687, 21.109], [8.371, 2.653, 23.206], [3.126, 9.64, 23.212], [8.846, 7.295, 18.838], [7.192, 6.064, 19.36], [9.384, 6.144, 16.343], [9.785, 4.401, 22.721], [2.014, 7.888, 22.921], [7.258, 4.406, 22.926], [2.01, 4.388, 22.916], [3.12, 7.909, 19.281], [9.743, 2.649, 24.678], [5.789, 7.896, 24.32], [3.126, 2.641, 23.207], [4.243, 3.418, 13.397], [0.689, 8.014, 19.141], [6.064, 8.421, 17.018], [5.984, 3.153, 18.222], [8.264, 1.389, 18.984], [10.283, 7.636, 17.358], [8.578, 3.211, 16.164], [4.847, 1.169, 15.697], [3.324, 7.526, 12.909], [0.702, 4.546, 14.982], [3.698, 8.619, 14.628], [5.065, 5.8, 18.915], [4.31, 5.895, 12.46], [6.423, 7.718, 20.033], [0.448, 4.668, 18.696], [10.191, 4.283, 16.697], [3.887, 2.559, 15.013], [5.987, 3.75, 15.491], [7.207, 2.777, 19.49], [2.648, 7.678, 16.138], [10.277, 0.401, 16.566], [5.832, 3.997, 11.358], [4.955, 9.682, 15.847], [8.899, 8.798, 16.476], [3.617, 9.201, 17.22], [1.833, 6.898, 14.305]]}, "structure_after_r2SCAN": {"cell_angstrom": [10.5, 10.5, 30.0], "elements": "Si O O O O Si O Si O O O O O O O O Si O O O O Si Si O Si Si Si Si O O O O O O O O O Si O O O Si Si O O O Si O Si Si Si Si O O Si O O O O O O O Si Si O O Si Si O Si O O Hf O O O Hf O O Hf O Hf Hf Hf O O O Hf Hf Hf O O O O O O O O O O O Hf O Hf Hf O O O Hf Hf O Hf O Hf O O O O O Hf Hf O O O O O Hf O O O O Hf Hf O Hf O O O O O O O Hf Hf O O O O O Sn O O Sn O O O O O O Sn W O W Sn Sn O Sn O O O", "tags": "11111001100110100000000001110111011111111100100110011011011010110000000121211111112121121212121212212222112111111121222221222111221221112222122211111111111111111111111111", "positions_angstrom": [[1.472, 9.716, 11.625], [7.862, 4.049, 13.846], [6.484, 9.465, 14.78], [4.544, 8.546, 12.035], [4.175, 0.182, 10.456], [8.188, 0.898, 6.906], [1.486, 5.811, 5.257], [4.233, 10.121, 11.979], [9.603, 6.038, 13.469], [5.612, 6.841, 7.253], [10.018, 4.666, 8.516], [8.187, 3.482, 10.198], [4.929, 9.971, 19.343], [2.063, 1.444, 7.877], [8.831, 9.288, 10.423], [3.98, 1.221, 5.928], [5.26, 0.381, 6.499], [0.76, 6.857, 7.572], [5.217, 0.581, 8.099], [10.128, 4.132, 6.01], [8.543, 2.496, 7.232], [6.962, 6.324, 8.052], [1.515, 7.2, 6.166], [6.756, 0.891, 6.094], [4.861, 9.972, 9.208], [0.576, 5.535, 13.892], [9.53, 2.534, 10.399], [6.745, 0.129, 13.665], [9.312, 0.175, 5.931], [1.456, 5.524, 9.917], [7.648, 5.588, 11.783], [1.372, 5.142, 12.537], [3.102, 7.544, 6.38], [0.033, 9.993, 12.319], [5.347, 0.422, 12.86], [2.695, -0.091, 12.472], [6.269, 9.398, 9.803], [7.262, 3.025, 14.956], [1.439, 10.39, 10.135], [10.282, 1.732, 9.173], [6.585, 5.487, 9.392], [4.25, 4.186, 12.016], [1.259, 4.335, 5.97], [4.125, 8.691, 8.514], [1.751, 8.116, 11.662], [7.865, 5.227, 7.186], [2.407, 1.551, 6.246], [7.922, 9.996, 12.779], [8.044, 5.586, 13.352], [0.943, 5.465, 8.393], [9.067, 4.085, 7.265], [7.749, 9.167, 9.215], [7.228, 1.525, 14.32], [0.387, 9.993, 7.796], [9.068, 10.279, 11.689], [0.287, 1.818, 17.027], [1.448, 0.438, 5.55], [8.971, 1.357, 11.352], [2.978, 3.767, 11.077], [7.754, 7.709, 8.485], [0.243, 3.38, 11.068], [8.077, 10.421, 8.251], [7.039, 4.583, 10.66], [1.484, 4.409, 11.107], [0.643, 8.482, 5.613], [5.111, 9.277, 6.174], [0.287, 9.986, 6.173], [4.492, 8.036, 7.058], [2.027, 2.975, 5.513], [0.948, 0.635, 8.797], [1.867, 4.512, 7.473], [2.163, 1.678, 14.577], [7.936, 9.291, 23.251], [6.686, 5.699, 17.168], [4.056, 9.284, 24.737], [8.162, 3.91, 19.084], [9.24, 0.428, 20.614], [5.574, 1.817, 20.603], [2.85, 9.468, 21.156], [1.777, 5.821, 19.393], [7.179, 6.591, 14.292], [4.75, 8.156, 18.814], [0.102, 0.53, 24.348], [1.583, 9.275, 19.664], [6.821, 0.542, 22.968], [8.207, 5.804, 21.065], [0.853, 8.888, 16.684], [5.353, 0.537, 24.362], [7.398, 7.257, 16.116], [2.694, 5.775, 23.257], [0.165, 9.355, 21.059], [1.247, 9.277, 24.776], [3.954, 6.141, 16.182], [4.056, 5.779, 24.739], [2.939, 5.583, 21.057], [1.248, 5.774, 24.776], [3.295, 3.371, 16.328], [6.501, 5.791, 24.79], [1.251, 2.276, 24.775], [0.105, 2.258, 20.337], [4.106, 4.035, 22.774], [0.104, 7.528, 24.352], [4.102, 0.532, 22.776], [0.103, 4.027, 24.351], [1.381, 2.353, 18.859], [2.633, 3.912, 19.045], [4.059, 2.287, 24.731], [2.395, 0.629, 19.124], [4.902, 4.65, 16.971], [9.333, 7.602, 20.686], [-0.218, -0.181, 18.86], [3.95, 0.575, 20.651], [1.312, 6.289, 17.258], [9.499, 4.039, 20.639], [9.349, 0.542, 22.764], [2.98, 2.362, 21.065], [9.353, 7.536, 22.769], [4.106, 7.527, 22.779], [9.306, 9.291, 24.722], [5.352, 4.037, 24.364], [7.939, 5.791, 23.257], [0.253, 5.596, 20.677], [6.824, 7.539, 22.971], [6.502, 2.288, 24.784], [6.498, 9.288, 24.781], [8.158, 9.268, 21.028], [4.109, 4.061, 20.62], [6.142, 4.177, 20.476], [1.575, 0.527, 22.96], [9.307, 5.785, 24.73], [8.188, 2.312, 21.148], [7.937, 2.292, 23.253], [2.692, 9.278, 23.258], [8.517, 7.069, 18.765], [6.855, 5.751, 19.338], [9.184, 6.045, 16.298], [9.35, 4.039, 22.768], [1.579, 7.526, 22.967], [6.824, 4.044, 22.973], [1.575, 4.027, 22.962], [2.831, 7.608, 19.25], [9.309, 2.287, 24.724], [5.355, 7.534, 24.366], [2.692, 2.279, 23.253], [4.136, 3.202, 13.328], [0.389, 7.611, 19.282], [5.911, 8.276, 17.041], [5.791, 2.891, 18.103], [7.865, 1.043, 19.029], [10.083, 7.396, 17.467], [8.334, 2.99, 16.185], [4.587, 0.902, 15.601], [3.157, 7.376, 12.843], [0.526, 4.337, 14.978], [3.518, 8.41, 14.581], [4.729, 5.382, 18.85], [4.143, 5.724, 12.504], [6.094, 7.393, 19.972], [0.178, 4.159, 18.398], [9.911, 4.061, 16.582], [3.686, 2.341, 14.92], [5.784, 3.48, 15.426], [6.854, 2.494, 19.482], [2.469, 7.451, 16.104], [10.108, -0.052, 16.907], [5.674, 3.907, 11.27], [4.791, 9.438, 15.786], [8.807, 8.898, 16.592], [3.436, 8.934, 17.142], [1.586, 6.778, 14.339]]}, "run_times": ["melt and quench of 2 cells with the learned potential PET-MAD, 64 runs (170 atoms): 2,104 to 5,144 s each on 4 vCPUs (AMD EPYC, Intel Xeon).", "r²SCAN relaxation, 128 runs (170 atoms): 124 to 938 s each on 16 vCPUs (AMD EPYC, Intel Xeon).", "HSE06 single point, 3 runs (170 atoms): 432 to 1,078 s each on 16 vCPUs (AMD EPYC, Intel Xeon)."]}